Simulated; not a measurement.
{"formula": "Mg2RuH4", "space_group": "Cmcm", "property": "effective masses", "method": {"name": "r²SCAN without spin–orbit coupling or phonons, as the bare bands' conductivity masses, averaged over each edge's carriers at 300 K", "program": "The DFT code and BoltzTraP2 26.3.1", "known_error": "We have no test on the edges of a gap that may lie between d levels, whose masses depend strongly on the functional."}, "notes": ["A carrier's mass is the harmonic mean over directions.", "The distance to the next band is the least at one k-point, among the states within 0.1 eV of the edge.", "Coordinates of k are in the reciprocal axes of the conventional cell.", "The remaining notes are on the crystal's structure and ground state.", "The gap in r²SCAN is typically 20 to 30% too narrow, by our tests."], "values": {"electron_mass_mₑ": 0.83, "electron_masses_by_direction_mₑ": {"along a": 0.65, "along b": 0.96, "along c": 1.0}, "electron_density_of_states_mass_mₑ": 1.4, "effective_density_of_conduction_states_at_300_K_per_cm3": 4.1e+19, "conduction_bottom_at": "near k = (0, 1, 0.42)", "distance_to_the_next_conduction_band_eV": 0.0, "hole_mass_mₑ": 0.53, "hole_masses_by_direction_mₑ": {"along c": 0.28, "along b": 0.78, "along a": 1.2}, "hole_density_of_states_mass_mₑ": 0.62, "effective_density_of_valence_states_at_300_K_per_cm3": 1.2e+19, "valence_top_at": "zone-boundary point k = (0, 1, 0)", "distance_to_the_next_valence_band_eV": 0.46}, "structure": {"cell": {"a": 6.973, "b": 8.359, "c": 4.79}, "sites": [["Mg", "8g", 0.2095, 0.1413, 0.25], ["Ru", "4c", 0, 0.8677, 0.25], ["H", "8f", 0, 0.2785, 0.5155], ["H", "8g", 0.2405, 0.8875, 0.25]], "relaxed_in": "r²SCAN", "starting_structure": "a measured one, of the deuterated compound, from the Crystallography Open Database"}, "ground_state": {"method": "r²SCAN", "program": "dft", "energy_above_hull_meV_per_atom": 0, "magnetic_order": "none"}, "run_times": {"this_property": ["r²SCAN single point with band energies, 2 runs (14 atoms, 72 k-points): 6 s (bands at 1 k-point) and 8 s (bands at 75 k-points) on 4 vCPUs (AMD EPYC).", "r²SCAN single point with band energies, 5 runs (14 atoms, 72 k-points): from 5 s (bands at 244 k-points) to 8 s (bands at 320 k-points) on 16 vCPUs (AMD EPYC), summing to 32 s.", "BoltzTraP2, band interpolation and Boltzmann transport (14 atoms, 4 bands, 607 irreducible k-points): 28 s on 4 vCPUs (Intel Xeon).", "Together these used 11 vCPU-minutes."]}}